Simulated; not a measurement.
{"formula": "YInS3", "space_group": "R-3", "property": "electric field gradients and quadrupole couplings", "method": {"name": "r²SCAN", "program": "dft", "known_error": "In our tests on 74 crystals, 83 quadrupole couplings of various elements lay typically 10% from the measured ones, and within 25% four times in five, though small ones can be far off."}, "notes": ["The gradients are for atoms at rest. Vzz is the tensor's principal value of largest size. A coupling is the size of eQVzz/h, for the isotope's tabulated quadrupole moment Q (Stone, IAEA, INDC(NDS)-0833, 2021).", "Spin–orbit coupling is left out, which can move the gradients at and beside In. In our tests it moved some heavy elements' by next to nothing, and Bi's in Bi₂Se₃ by over half.", "The remaining notes are on the crystal's structure and ground state.", "The gap in r²SCAN is typically 20 to 30% too narrow, by our tests."], "values": {"sites": {"Y": {"Vzz_1e21_V_per_m2": 1.2, "asymmetry": 0.0}, "In": {"Vzz_1e21_V_per_m2": 2.05, "asymmetry": 0.0, "Vzz_axis": "along c", "isotope": "115In", "quadrupole_coupling_size_MHz": 38.2, "highest_NQR_line_MHz": 6.37}, "S": {"Vzz_1e21_V_per_m2": -6.6, "asymmetry": 0.71, "isotope": "33S", "quadrupole_coupling_size_MHz": 11.1, "highest_NQR_line_MHz": 5.98}}}, "structure": {"cell": {"a": 6.754, "c": 18.074}, "sites": [["Y", "6c", 0, 0, 0.1485], ["In", "6c", 0, 0, 0.35], ["S", "18f", 0.0102, 0.3089, 0.2522]], "relaxed_in": "r²SCAN", "starting_structure": "a calculated one from the Alexandria database"}, "ground_state": {"method": "r²SCAN", "program": "dft", "energy_above_hull_meV_per_atom": 47, "magnetic_order": "none"}, "notes_on_the_results": {"notes": ["By Löwdin's projections, In's p orbital along the axis of Vzz holds 0.50 electrons, and the two across it 0.51 each on average. These counts move charge from anions to cations, so they compare only between sites with like neighbours, and to about 0.03 electron. In our tests an imbalance of under 0.2 electron followed the gradient poorly."]}, "run_times": {"this_property": ["r²SCAN single point with electric field gradients (10 atoms, 196 k-points): 10 s on 4 vCPUs (AMD EPYC).", "r²SCAN single point (10 atoms, 196 k-points): 15 s on 4 vCPUs (AMD EPYC).", "Together these used 1.7 vCPU-minutes."]}}